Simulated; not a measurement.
{"formula": "Sc3Co2Ge4", "space_group": "C2/m", "property": "electric field gradients and quadrupole couplings", "method": {"name": "r²SCAN", "program": "dft", "known_error": "In our tests on 74 crystals, none a known magnet or with a U, 83 quadrupole couplings lay typically 10% from the measured ones, but small ones can be far off, and in four salts with nearly degenerate d orbitals Fe's Mössbauer splittings were mostly 1.6 to 3 times too large."}, "notes": ["The gradients are for atoms at rest. Vzz is the tensor's principal value of largest size. A coupling is the size of eQVzz/h, for the isotope's tabulated quadrupole moment Q (Stone, IAEA, INDC(NDS)-0833, 2021). A site's number counts its element's sites in the structure's order.", "The gradients are those of the magnetic state, whose order, uneven filling of the orbitals or slight distortion can give a site a gradient or an asymmetry that the structure's symmetry forbids. Where it makes a site's atoms differ, the largest is given. An NQR line leaves out the hyperfine field of that order, which would split it.", "The remaining notes are on the crystal's structure and ground state.", "r²SCAN can give a metal moments that are too large, or that the real one lacks, and can choose the wrong order."], "caution": "Some of these results are doubtful; see the notes after them.", "structure": {"cell": {"a": 10.139, "b": 4.021, "c": 7.69, "beta": 109.04}, "sites": [["Sc", "2a", 0, 0, 0], ["Sc", "4i", 0.3704, 0, 0.3108], ["Co", "4i", 0.3122, 0, 0.6312], ["Ge", "4i", 0.0863, 0, 0.3975], ["Ge", "4i", 0.2937, 0, 0.9248]], "relaxed_in": "r²SCAN", "starting_structure": "a calculated one from the Alexandria database"}, "values": {"sites": {"Sc1": {"Vzz_1e21_V_per_m2": 0.4, "asymmetry": 0.9, "Vzz_axis": "at 45° to its shortest bond (to Ge)", "isotope": "45Sc", "quadrupole_coupling_size_MHz": 2.15, "highest_NQR_line_MHz": 0.42}, "Sc2": {"Vzz_1e21_V_per_m2": -1.23, "asymmetry": 0.17, "Vzz_axis": "towards a neighbouring Co", "isotope": "45Sc", "quadrupole_coupling_size_MHz": 6.53, "highest_NQR_line_MHz": 1.4}, "Co": {"Vzz_1e21_V_per_m2": 4.0, "asymmetry": 0.89, "isotope": "59Co", "quadrupole_coupling_size_MHz": 40.7, "highest_NQR_line_MHz": 7.96}, "Ge1": {"Vzz_1e21_V_per_m2": 9.98, "asymmetry": 0.92, "isotope": "73Ge", "quadrupole_coupling_size_MHz": 47.3, "highest_NQR_line_MHz": 7.31}, "Ge2": {"Vzz_1e21_V_per_m2": -11.9, "asymmetry": 0.11, "isotope": "73Ge", "quadrupole_coupling_size_MHz": 56.2, "highest_NQR_line_MHz": 9.36}}}, "ground_state": {"method": "r²SCAN", "program": "dft", "energy_above_hull_meV_per_atom": 0, "magnetic_order": "antiferromagnetic"}, "notes_on_the_results": {"notes": ["At Co, Ge1 and Ge2, a coarser mesh of k-points may change the gradient by up to a quarter, or by 0.04 × 10²¹ V/m² where it is small.", "Where the asymmetry is near 1, Vzz's sign and axis say little."]}, "run_times": {"this_property": ["r²SCAN single point with electric field gradients, 2 runs (18 atoms, spin-polarised): 94 s (324 k-points) and 3.8 min (672 k-points) on 16 vCPUs (AMD EPYC)."]}}